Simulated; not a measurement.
{"formula": "BaFePoO6", "space_group": "C2", "property": "refractive index and optical absorption", "method": {"name": "r²SCAN+U by independent particles, moved to HSE06's gap, without excitons, local fields, phonons or spin–orbit coupling", "program": "dft", "known_error": "We have no test on magnets, and in our tests on 54 other crystals with direct gaps over 1.2 eV, it missed the refractive index measured below the gap by 3% on average."}, "notes": ["The onsets share the error of HSE06's gap. In our tests on 44 magnetic insulators of 3d metals, HSE06 missed the measured gap, mostly an edge of absorption, by 0.7 eV on average, and was usually too wide.", "Coordinates of k are in the reciprocal axes of the conventional cell.", "The remaining notes are on the crystal's structure and ground state.", "Nearly all the compounds of Po from which the hull is built are copies of like elements' compounds, so a missing competing phase is likelier than usual.", "In our tests on oxides, the gap in r²SCAN with a U missed measured ones by 0.5 eV on average, and was about as often too wide as too narrow.", "r²SCAN+U can choose the wrong magnetic order, or give one to a crystal that really has none."], "caution": "Some of these results are doubtful; see the notes after them.", "structure": {"cell": {"a": 5.447, "b": 8.987, "c": 5.795, "beta": 92.07}, "sites": [["Ba", "2a", 0, 0, 0], ["Fe", "2b", 0, 0.6759, 0.5], ["Po", "2b", 0, 0.3359, 0.5], ["O", "4c", 0.1133, 0.5205, 0.6909], ["O", "4c", 0.1832, 0.8135, 0.6839], ["O", "4c", 0.1971, 0.2026, 0.7128]], "relaxed_in": "r²SCAN+U (U = 2.5 eV on Fe)", "starting_structure": "a guess, made by putting other elements into another crystal's structure, with its cell estimated from like compounds, by learned potentials and a fit to DFT's volumes"}, "values": {"refractive_index_at_long_wavelengths": 2.2, "electronic_permittivity": 4.82, "refractive_index_at_589_nm": 2.46, "refractive_index_at_589_nm_by_polarisation": {"at 32° from c": 2.12, "at 34° from a": 2.54, "along b": 2.72}, "birefringence_at_long_wavelengths": 0.317, "birefringence_at_589_nm": 0.596, "abbe_number": null, "onset_of_direct_absorption_at_1_per_μm_eV": 1.9, "onset_above_band_gap_eV": 0.12, "onset_of_direct_absorption_at_10_per_μm_eV": 3.08, "direct_absorption_at_589_nm_per_μm": 6.9, "efficiency_of_an_ideal_solar_cell_0.5_μm_thick_by_direct_absorption_percent": 18.7}, "ground_state": {"method": "r²SCAN+U", "program": "dft", "energy_above_hull_meV_per_atom": 58, "magnetic_order": "ferromagnetic", "kind_of_order_is_decided_in_this_method": false}, "notes_on_the_results": {"notes": ["Every transition is moved up by 1.15 eV, which makes the least direct gap 1.90 eV, as in HSE06. The band gap in HSE06 is 1.78 eV, and without a phonon or the flip of a spin nothing is absorbed between the two.", "The transition across r²SCAN+U's least direct gap, at the zone-boundary point k = (0, 1, 0.5), is weak: its Kane energy 2|p|²/m is 0.13 eV, as a mean over polarisations. The first transition at that point whose mean Kane energy is 1 eV or more lies 2.95 eV higher.", "Some polarisation reaches 1 per μm at 1.90 eV, and at 2.15 eV all of them do, a spread of 0.25 eV. The first polarisation lies at 3° from a and the last along c, 86° apart.", "Up to 9 eV, the mean ε₂, smoothed by 0.1 eV, has peaks of 1.5 at 2.2 eV, 3.8 at 3.3 eV, 5.0 at 4.4 eV and 3.7 at 7.6 eV.", "Light of 589 nm lies above the direct gap, so the index there is the real part of a complex one, which we haven't tested and which can change fast with the wavelength. The mean index doesn't rise from 656 nm to 486, where it is 2.52 and 2.23, so it has no Abbe number.", "Sunlight (AM1.5G) offers 20.1 mA/cm² above the band gap of 1.78 eV, of which a film 500 nm thick on a mirror, with no reflection at its front, absorbs 13.8 by direct transitions. With only the radiative loss of a perfect absorber with that gap, a film's efficiency would be 18.7%. That is as uncertain as the absorption near the edge.", "The shift exceeds the gap that it corrects, so the strength of the absorption near the edge is uncertain. Where that absorption is strong, the index is uncertain too, even at long wavelengths. In a magnet one shift for all transitions is crude, and those within an ion's own shell, which colour many such crystals, are missing. If p, d or f levels of Po form a band edge, spin–orbit coupling mixes them, which can brighten a weak or forbidden transition, though not one that parity forbids, and can shrink the spread between polarisations.", "The remaining notes are on the crystal's structure and ground state.", "The crystal's relaxation began in space group P312 with 9 atoms in the primitive cell, and didn't keep that symmetry.", "The magnetic order is undecided, since the lowest states are too close to rank with confidence."]}, "run_times": {"this_property": ["HSE06 single point with band energies (9 atoms, 48 k-points, bands at 3 k-points, spin-polarised): 83 s on 16 vCPUs (Intel Xeon).", "r²SCAN+U single point with independent-particle optics, 2 runs (9 atoms, 288 k-points, spin-polarised): 21 s (1 k-point for the optics, 23 empty bands) and 2.1 min (40 empty bands, k·p interpolation between the k-points) on 16 vCPUs (AMD EPYC).", "Together these used 62 vCPU-minutes."]}}